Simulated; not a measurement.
{"property": "local vibrational modes of a defect", "host": "zinc-blende InP", "formula": "InP", "defect": "Cd on a site of In paired with P on a site of In", "symbol": "Cd_In–P_In", "charge": "0", "space_group_of_the_host": "F-43m", "series": ["Local modes of P on a site of In paired with another defect, in zinc-blende InP", "Local modes of Cd_In–P_In in zinc-blende InP, by charge", "Local modes of Cd_In–P_In(0) across hosts"], "method": "Every value is calculated by DFT, and not measured, in the plane-wave PAW program VASP 6.6.1, and is in the meta-GGA r²SCAN unless it's under another method's name. The cell has 64 sites, on the lattice of r²SCAN in our DFT code, with a shifted 2×2×2 k-mesh, a cutoff of 500 eV and the PAW files Cd_GW, In_d and P_GW. Each run began with a rough one in PBEsol. The form and spin that it starts from were the lowest at this charge in HSE06, in a search of many sites, shapes and spins in our DFT code, on an earlier build, in which this charge is stable for some Fermi levels. That leaves out states whose carrier spreads into the host's bands. Such a search misses a lower form in about 4% of cases. r²SCAN relaxed that start, and moved the light atom (P#1) by ±0.02 Å along three axes. The other force constants began as the perfect supercell's in r²SCAN, with guessed springs for new bonds. Those that a local mode needs were then calculated, by further moves along it, until at least 95% of it lay along calculated moves. That analysis is by our own code. To compare methods, r²SCAN, the screened hybrid HSE06 and the GGAs PBEsol and RPBE were each set to relax the defect in a cell of 64 sites with one k-point, and to move it there along the highest of those modes, up to three (only the highest of a degenerate set), allowing for a small change in their shape. All keep that one lattice. Each method's own would change its values. There is no dispersion term, spin–orbit coupling, temperature or zero-point expansion of the lattice.", "lab_check": "For modes of heavier atoms, r²SCAN passed a check against 45 measured lines in semiconductors, with none in an oxide. It found no mode for one. Its harmonic values of the rest were 2.0% off on average and 9% at worst, and its changes between defects in one host were 8% off, with the right sign in 269 of the 270 that were over 3%. HSE06 was about 2% off, and PBEsol and RPBE 3 to 4% too low. Over both H and heavier atoms, 45 isotope shifts were 4.6% off. Most of the measured lines were read in abstracts, reviews and tables, and no mode in a gap of the host's bands was among them.", "known_error": "No larger cell was tried in this host. In silicon, a cell of this size with this k-mesh mostly gave wavenumbers up to 3% lower than one of 216 sites, and another structure for H beside Pt or Ag. Harder PAW files at 950 eV changed 115 defects' modes by 0.5% on average and 7% at most. Moving every atom changed three defects' by at most 0.2%. A mode near a band's edge can count as local in one cell and not in another, and one can be missed if it's weakly localised, above all in a gap, or if it lies mostly on a displaced neighbour. Under 1,000 cm⁻¹ HSE06's values, which come from its forces, are now and then rough. ", "definitions": "A local mode here lies outside the perfect crystal's phonon bands (over 1% above their top, or in a gap and 2.5% clear of them), and has at least 30% of its kinetic energy on the light atoms and their neighbours. The defect's other atoms may have modes of their own, which are given apart, and only where they were calculated and lie over 2% above the bands. The point group is that of the atoms within about 3 Å of the defect, to 0.05 Å. Modes that it makes degenerate are given as one, at their mean, since the cell's shape and its k-points can split them, and can lower the point group too. Wavenumbers are harmonic unless they're called anharmonic, and are for each element's commonest isotope. Whether a mode shows in infrared absorption or Raman scattering isn't calculated. A light atom's force constants and own wavenumbers are with every other atom held, along its three principal axes, and aren't lines of a spectrum. Its quartiles are those of the wavenumbers among which its kinetic energy along that axis is shared once all atoms move. Inside the host's bands these are rough, since they rest mostly on the perfect crystal's force constants, and are no sharp lines. A small v is a vacancy.", "notes": ["In the search this charge was stable over less than 0.15 eV of Fermi levels in HSE06, so it may not occur in equilibrium.", "It may have further local modes, whose calculation didn't settle.", "HSE06 has no value for a mode that may mix strongly with others in that method, or that it found unstable.", "PBEsol has no value for a mode that may mix strongly with others in that method, or that it found unstable.", "RPBE has no value for a mode that may mix strongly with others in that method, or that it found unstable."], "structure_in_r²SCAN": {"shape": "One P lies on a 4-fold site of In, with 4 P at 2.25 to 2.63 Å. One Cd lies on a 4-fold site of In, with 4 P at 2.54 to 2.66 Å. Those two atoms are 4.12 Å apart.", "point_group": "C1", "atoms_Å": {"P#1": "0.000 0.000 0.000", "P#2": "-1.272 1.306 -1.311", "P#3": "-1.307 -1.331 1.330", "P#4": "1.342 -1.309 -1.333", "P#5": "1.532 1.526 1.496", "Cd#6": "0.104 2.961 -2.867", "In#7": "0.006 -2.899 -2.916", "In#8": "3.026 0.090 2.999", "In#9": "3.016 3.046 0.052", "In#10": "0.101 3.021 3.006"}, "largest_force_left_eV/Å": 0.007}, "electrons_in_r²SCAN": {"net_spin_μB": 1, "moments_in_the_atoms'_spheres_μB": {"P#1": 0.15, "P#5": 0.2}, "least_gap_within_one_spin_at_the_k_point_eV": 0.58, "energies_of_other_net_spins_above_it_unrelaxed_with_64_sites_and_one_k_point_eV": {"3 μB": 1.89}}, "top_of_the_host's_phonon_bands_in_r²SCAN": "341 cm⁻¹, from the force constants of a perfect cell of 216 sites. Those lack the long-range field of the longest longitudinal optical waves, which may lie higher, or in a gap. Without that field a gap among the optical bands can also close, and a mode in it then isn't listed.", "local_modes": [{"r²SCAN_wavenumber_cm⁻¹": 377, "degeneracy": 1, "lies": "10% above the host's phonon bands", "shares_of_its_kinetic_energy": {"P#1": 0.53, "P#2": 0.3, "P#3": 0.06, "P#4": 0.05}, "moves_for_a_longest_of_1": {"P#1": "0.37 -0.73 0.57", "P#2": "-0.46 0.31 -0.51", "P#3": "0.01 0.32 -0.13", "P#4": "-0.09 0.27 -0.10", "P#5": "-0.02 0.09 -0.06"}, "changes_of_bonds_with_those_moves": {"P#1–P#2": 1.71, "P#1–P#3": -0.81, "P#1–P#4": -0.45, "P#1–P#5": -0.12}, "direction_of_P#1's_move": "15° from a ⟨111⟩ direction", "by_method_with_64_sites_and_one_k_point_cm⁻¹": {"r²SCAN": 369, "HSE06": 383, "PBEsol": 361, "RPBE": 373}, "methods'_range_as_%_of_their_mean": 5.9}, {"r²SCAN_wavenumber_cm⁻¹": 358, "degeneracy": 1, "lies": "5% above the host's phonon bands, but so near them that the longest longitudinal optical waves, which the cell lacks, may reach it", "shares_of_its_kinetic_energy": {"P#1": 0.46, "P#4": 0.16, "P#3": 0.15, "P#2": 0.07, "P#5": 0.02}, "moves_for_a_longest_of_1": {"P#1": "-0.75 0.12 0.65", "P#2": "0.30 -0.09 -0.22", "P#3": "0.52 0.14 -0.18", "P#4": "0.18 -0.25 -0.50", "P#5": "0.15 -0.02 -0.15"}, "changes_of_bonds_with_those_moves": {"P#1–P#2": -0.21, "P#1–P#3": -1.21, "P#1–P#4": 1.42}, "direction_of_P#1's_move": "8° from a ⟨110⟩ direction", "note": "In a cell of 64 sites with one k-point it changed its shape, or by over 6%, so its value is less sure, and the methods aren't compared on it."}, {"r²SCAN_wavenumber_cm⁻¹": 282, "degeneracy": 1, "lies": "in the gap between the host's phonon bands, from 179 to 295 cm⁻¹", "motion": "It's mostly a motion of other atoms, with under a tenth of its kinetic energy on P#1.", "shares_of_its_kinetic_energy": {"P#3": 0.34, "P#4": 0.21, "P#2": 0.04, "P#1": 0.02}, "moves_for_a_longest_of_1": {"P#1": "0.20 0.04 -0.17", "P#2": "0.07 -0.17 -0.28", "P#3": "0.43 0.07 0.90", "P#4": "-0.66 0.00 -0.41", "In#7": "0.07 0.03 0.06"}, "changes_of_bonds_with_those_moves": {"P#1–P#3": 0.47, "P#1–P#4": -0.34}, "note": "In a cell of 64 sites with one k-point it changed its shape, or by over 6%, so its value is less sure, and the methods aren't compared on it."}, {"r²SCAN_wavenumber_cm⁻¹": 276, "degeneracy": 1, "lies": "in the gap between the host's phonon bands, from 179 to 295 cm⁻¹", "motion": "It's mostly a motion of other atoms, with under a tenth of its kinetic energy on P#1.", "shares_of_its_kinetic_energy": {"P#4": 0.3, "P#3": 0.26, "P#2": 0.24, "In#7": 0.02}, "moves_for_a_longest_of_1": {"P#1": "0.01 0.11 0.01", "P#2": "-0.28 -0.32 -0.78", "P#3": "0.51 -0.70 0.31", "P#4": "0.72 0.04 0.70", "P#5": "0.13 0.01 0.02", "In#7": "-0.07 -0.08 -0.08"}, "changes_of_bonds_with_those_moves": {"P#1–P#2": 0.38, "P#1–P#3": 0.36}}, {"r²SCAN_wavenumber_cm⁻¹": 270, "degeneracy": 1, "lies": "in the gap between the host's phonon bands, from 179 to 295 cm⁻¹", "motion": "It's mostly a motion of other atoms, with under a tenth of its kinetic energy on P#1.", "shares_of_its_kinetic_energy": {"P#4": 0.39, "P#3": 0.28, "P#2": 0.14}, "moves_for_a_longest_of_1": {"P#1": "-0.10 0.11 0.01", "P#2": "-0.60 -0.04 0.04", "P#3": "-0.23 0.66 0.48", "P#4": "0.27 -0.95 0.17", "P#5": "0.04 0.13 0.18", "Cd#6": "0.05 0.00 -0.02", "In#10": "0.03 -0.02 -0.04"}, "changes_of_bonds_with_those_moves": {"P#1–P#2": 0.18, "P#1–P#4": 0.72, "P#1–P#5": 0.18}}, {"r²SCAN_wavenumber_cm⁻¹": 266, "degeneracy": 1, "lies": "in the gap between the host's phonon bands, from 179 to 295 cm⁻¹", "motion": "It's mostly a motion of other atoms, with under a tenth of its kinetic energy on P#1.", "shares_of_its_kinetic_energy": {"P#4": 0.48, "P#3": 0.24, "P#2": 0.07, "P#5": 0.06}, "moves_for_a_longest_of_1": {"P#1": "-0.12 0.08 -0.06", "P#2": "-0.16 0.33 -0.03", "P#3": "-0.49 -0.33 0.41", "P#4": "0.60 0.30 -0.74", "P#5": "0.17 0.26 0.16"}, "changes_of_bonds_with_those_moves": {"P#1–P#2": 0.15, "P#1–P#3": 0.72, "P#1–P#4": 0.69, "P#1–P#5": 0.4}}, {"r²SCAN_wavenumber_cm⁻¹": 255, "degeneracy": 1, "lies": "in the gap between the host's phonon bands, from 179 to 295 cm⁻¹", "motion": "It's mostly a motion of other atoms, with under a tenth of its kinetic energy on P#1.", "shares_of_its_kinetic_energy": {"P#2": 0.62, "P#3": 0.18, "P#4": 0.07, "Cd#6": 0.02}, "moves_for_a_longest_of_1": {"P#2": "0.77 0.25 -0.59", "P#3": "-0.51 0.13 0.11", "P#4": "0.00 -0.25 0.24", "P#5": "0.06 0.05 0.02", "Cd#6": "-0.07 -0.05 0.05"}, "changes_of_bonds_with_those_moves": {"P#1–P#3": 0.26}}, {"r²SCAN_wavenumber_cm⁻¹": 204, "degeneracy": 1, "lies": "in the gap between the host's phonon bands, from 179 to 295 cm⁻¹", "shares_of_its_kinetic_energy": {"P#1": 0.33, "P#5": 0.16, "In#9": 0.07, "In#8": 0.07, "In#10": 0.06, "P#2": 0.05, "P#3": 0.04, "P#4": 0.04, "In#7": 0.04}, "moves_for_a_longest_of_1": {"P#1": "-0.55 -0.61 -0.57", "P#2": "-0.22 -0.11 -0.28", "P#3": "-0.23 -0.27 -0.03", "P#4": "-0.03 -0.27 -0.23", "P#5": "-0.41 -0.41 -0.38", "In#7": "0.03 0.12 0.13", "In#8": "0.14 -0.11 0.15", "In#9": "0.14 0.15 -0.12", "In#10": "-0.10 0.14 0.14"}, "changes_of_bonds_with_those_moves": {"P#1–P#5": 0.31}, "direction_of_P#1's_move": "3° from a ⟨111⟩ direction"}, {"r²SCAN_wavenumber_cm⁻¹": 188, "degeneracy": 1, "lies": "in the gap between the host's phonon bands, from 179 to 295 cm⁻¹", "shares_of_its_kinetic_energy": {"P#1": 0.22, "P#4": 0.2, "P#2": 0.07, "In#7": 0.07, "P#3": 0.06}, "moves_for_a_longest_of_1": {"P#1": "0.72 -0.55 -0.42", "P#2": "0.40 -0.41 0.13", "P#3": "0.41 0.05 -0.35", "P#4": "0.61 -0.50 -0.52", "P#5": "0.15 0.15 0.16", "Cd#6": "0.05 0.05 -0.01", "In#7": "0.09 0.18 0.21", "In#8": "-0.08 -0.01 -0.04", "In#9": "-0.07 -0.03 -0.01", "In#10": "0.06 0.00 0.00"}, "changes_of_bonds_with_those_moves": {"P#1–P#3": -0.13, "P#1–P#5": 0.4}, "direction_of_P#1's_move": "13° from a ⟨111⟩ direction"}], "light_atoms_in_r²SCAN": [{"atom": "P#1", "neighbours_Å": {"P#2": 2.245, "P#3": 2.291, "P#4": 2.3, "P#5": 2.629}, "principal_axes": [{"axis": "0.35 -0.75 0.55", "force_constant_eV/Å²": 10.4, "own_wavenumber_cm⁻¹": 302, "quartiles_cm⁻¹": [180, 380, 380]}, {"axis": "0.76 -0.11 -0.64", "force_constant_eV/Å²": 9.46, "own_wavenumber_cm⁻¹": 288, "quartiles_cm⁻¹": [190, 320, 360]}, {"axis": "0.54 0.65 0.53", "force_constant_eV/Å²": 5.94, "own_wavenumber_cm⁻¹": 228, "quartiles_cm⁻¹": [170, 200, 310]}]}], "bonds_by_method_with_64_sites_and_one_k_point_Å": {"mean from P#1 to P#2, P#3 and P#4": {"r²SCAN": 2.325, "HSE06": 2.323, "PBEsol": 2.322, "RPBE": 2.315}}, "host_crystal": {"primitive_cell_Å": ["2.9534 -2.9534 0.0000", "-2.9534 0.0000 -2.9533", "2.9534 2.9534 0.0000"], "supercell_matrices": {"64 sites": [[-2, -4, -2], [-2, 0, 2], [-2, 0, -2]]}}, "run_times": ["r²SCAN relaxation, force constants and local modes, in VASP, in the small cell, on a 2×2×2 k-mesh (64 atoms): 28,667 s on 32 vCPUs (AMD EPYC).", "r²SCAN relaxation and displacements, in VASP, in the small cell (64 atoms): 5,413 s on 16 vCPUs (AMD EPYC).", "HSE06 relaxation and displacements, in VASP, in the small cell (64 atoms): 6,612 s on 32 vCPUs (AMD EPYC).", "PBEsol relaxation and displacements, in VASP, in the small cell (64 atoms): 777 s on 16 vCPUs (AMD EPYC).", "RPBE relaxation and displacements, in VASP, in the small cell (64 atoms): 2,022 s on 16 vCPUs (AMD EPYC).", "r²SCAN single point at another spin, in VASP, in the small cell (64 atoms): 252 s on 16 vCPUs (AMD EPYC)."]}